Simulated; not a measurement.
{"formula": "CuMoO4", "space_group": "P-1", "property": "magnetic ordering temperature, exchange couplings and magnons", "method": {"name": "r²SCAN+U (U = 3 eV on Cu and 2.7 eV on Mo) fit to collinear orders' energies, with a classical Monte Carlo", "program": "The DFT code and UppASD 6.0.2", "known_error": "Our tests had too few crystals with such spins to give its error."}, "notes": ["The couplings are from the energies of collinear orders, with the relaxed crystal held. 25 runs were made, in cells of up to 24 atoms. The k-meshes have 32 to 75 points.", "The magnons are from linear spin-wave theory without anisotropy.", "Without a U, this fit gave KCuF₃ five times its measured temperature, so with spins on Cu its temperatures may be far too high.", "The Curie–Weiss temperature is much rougher than an ordering temperature, and can have the wrong sign where couplings compete.", "A coupling's neighbours are the number of such pairs that an atom of its first site has, on average.", "With the same couplings, quantum spins S would have mean-field and Curie–Weiss temperatures (S + 1)/S times as large as these classical ones.", "With a U the couplings and magnons may still be too strong. Classical spins order too low, which can hide that in the temperature.", "The remaining notes are on the crystal's structure and ground state.", "A crystal with this formula and space group has been made, but this one began from another, predicted structure, and needn't have the same arrangement of atoms.", "In our tests on ten oxides and oxychlorides of divalent Cu, the gap in r²SCAN with a U missed measured ones by 0.4 eV on average, and was from 1.0 too narrow to 0.4 too wide.", "r²SCAN+U can choose the wrong magnetic order, or give one to a crystal that really has none."], "values": {"neel_temperature_K": 20, "mean_field_temperature_K": 36, "curie_weiss_temperature_K": -26, "model_keeps_the_order": true, "magnon_bandwidth_meV": 20, "fastest_magnon_speed_km_per_s": 9.2, "slowest_magnon_speed_km_per_s": 2.9, "mean_spins_with_what_they_induce_μB": {"Cu": 1.0}, "chief_couplings": [{"pair": "Cu–Cu", "distance_Å": 2.84, "neighbours": 1, "spins": "parallel", "J_meV": 0.53}, {"pair": "Cu–Cu", "distance_Å": 3.23, "neighbours": 1, "spins": "parallel", "J_meV": -0.05}, {"pair": "Cu–Cu", "distance_Å": 5.01, "neighbours": 1, "spins": "parallel", "J_meV": 0.7}, {"pair": "Cu–Cu", "distance_Å": 5.15, "neighbours": 2, "spins": "parallel", "J_meV": -0.1}, {"pair": "Cu–Cu", "distance_Å": 5.31, "neighbours": 2, "spins": "opposed", "J_meV": -0.79}, {"pair": "Cu–Cu", "distance_Å": 5.31, "neighbours": 1, "spins": "opposed", "J_meV": -0.19}, {"pair": "Cu–Cu", "distance_Å": 5.59, "neighbours": 1, "spins": "opposed", "J_meV": 0.2}, {"pair": "Cu–Cu", "distance_Å": 5.81, "neighbours": 2, "spins": "parallel", "J_meV": 0.15}, {"pair": "Cu–Cu", "distance_Å": 5.81, "neighbours": 1, "spins": "opposed", "J_meV": -0.07}, {"pair": "Cu–Cu", "distance_Å": 6.11, "neighbours": 2, "spins": "opposed", "J_meV": -0.34}, {"pair": "Cu–Cu", "distance_Å": 6.2, "neighbours": 1, "spins": "opposed", "J_meV": -5.13}, {"pair": "Cu–Cu", "distance_Å": 7.04, "neighbours": 2, "spins": "opposed", "J_meV": -0.26}]}, "structure": {"cell": {"a": 5.154, "b": 5.308, "c": 5.804, "alpha": 113.42, "beta": 92.65, "gamma": 95.43}, "sites": [["Cu", "2i", 0.2398, 0.0426, 0.1491], ["Mo", "2i", 0.2425, 0.4445, 0.7951], ["O", "2i", 0.0734, 0.7341, 0.2161], ["O", "2i", 0.1557, 0.7675, 0.7982], ["O", "2i", 0.3459, 0.2618, 0.5016], ["O", "2i", 0.4044, 0.3032, 0.0252]], "relaxed_in": "r²SCAN+U (U = 3 eV on Cu and 2.7 eV on Mo)", "starting_structure": "a calculated one from the Open Quantum Materials Database"}, "ground_state": {"method": "r²SCAN+U", "program": "dft", "energy_above_hull_meV_per_atom": 32, "magnetic_order": "antiferromagnetic"}, "notes_on_the_results": {"notes": ["They are fitted to E = −Σ J e·e over pairs of unit vectors, so a positive J favours parallel spins. There are 14 couplings, out to 7.5 Å, which take in those of longer bonds. Of the couplings, 2 are too small to tell from none, and taken as none. The fit has no separate term for 2 bonds within that reach. The fit misses the energies by 0.03 meV per spin, where those energies span 8.6 meV per spin.", "All of one atom's couplings add up to: Cu +9.22 meV. In such a sum each counts as positive where it favours this order. In the model, parallel spins lie 8.0 meV per spin above this order, with the structure held.", "In the model this order is stable against every small turn, so no spiral, canting or other order lies lower.", "The remaining notes are on the crystal's structure and ground state.", "The crystal lies 32 meV per atom above another structure of this formula, a measured one (COD 1535336) in space group P-1 too but with its atoms arranged differently."]}, "run_times": {"this_property": ["r²SCAN+U single point, 23 runs (24 atoms, spin-polarised): from 9 s to 31 s (both of those: 36 k-points) on 16 vCPUs (AMD EPYC), summing to 5.3 min.", "r²SCAN+U single point, 2 runs (12 atoms, 75 k-points, spin-polarised): 18 to 32 s each on 4 vCPUs (AMD EPYC).", "UppASD, classical Heisenberg Monte Carlo temperature scan with the model's ground state and spin waves (4 spins and 34 couplings per cell, supercells of some thousands of spins): 24 s on 16 vCPUs (AMD EPYC).", "Together these used 95 vCPU-minutes."]}}